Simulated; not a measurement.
{"formula": "Bi2Ge2S5", "space_group": "P-3m1", "property": "shifts of the vibrations at Γ with pressure", "method": {"name": "harmonic modes at Γ, from force constants by displacements in r²SCAN+rVV10, in cells with 2% less and more volume, with the shape and atoms relaxed", "program": "The DFT code, with our own scripts for the modes and their slopes", "known_error": "In our tests on 14 insulators without moments, half of 62 measured slopes, all under 10 cm⁻¹ per GPa, were met within 0.4, and nine in ten within 1.1."}, "notes": ["A Grüneisen parameter is −d ln ν/d ln V, and a slope is that times the frequency over the bulk modulus, both at zero pressure and 0 K.", "A line whose frequency is imaginary or zero is given no shift.", "Under 50 cm⁻¹ neither a Grüneisen parameter nor a slope counts as a value, since a small error in the forces can change them much.", "In our tests, two codes' Grüneisen parameters differed by up to 0.15 for lines above 170 cm⁻¹, and mostly by up to 0.4 for those from 90 to 150, and none under 90 was compared. For a line near 90 cm⁻¹ that pressure softens fast, they were −5.9 and −4.4.", "Polar modes are taken at their transverse frequencies.", "A negative frequency is an imaginary one.", "The vibrations are calculated without spin–orbit coupling, which can shift them with such heavy atoms.", "The remaining notes are on the crystal's structure and ground state.", "The ground state's two gaps alone don't show whether spin–orbit coupling has inverted the bands.", "Without spin–orbit coupling, the gap in r²SCAN+rVV10 of a compound of Pb, Bi or Po can be far wider than the real one, as it is in PbTe and Bi₂Te₃.", "With spin–orbit coupling a gap in r²SCAN+rVV10 is usually too narrow, unless the bands are inverted, so it needn't be nearer the real one than the gap without."], "caution": "Some of these results are doubtful; see the notes after them.", "values": {"highest_mode_slope_cm-1_per_GPa": null, "highest_mode_gruneisen_parameter": null, "least_gruneisen_parameter_of_modes_from_50_cm-1": null, "modes": [{"frequency_cm-1": -97, "symmetry": "Eu", "allowed_in": "infrared", "gruneisen_parameter": null, "slope_cm-1_per_GPa": null, "kinetic_energy_and_motion": "S 52%, Ge 47%"}, {"frequency_cm-1": 28, "symmetry": "Eg", "allowed_in": "Raman", "gruneisen_parameter": null, "slope_cm-1_per_GPa": null, "kinetic_energy_and_motion": "Bi 83%"}, {"frequency_cm-1": 52, "symmetry": "A1g", "allowed_in": "Raman", "gruneisen_parameter": null, "slope_cm-1_per_GPa": null, "kinetic_energy_and_motion": "Bi 79%, S 17%"}, {"frequency_cm-1": 61, "symmetry": "Eu", "allowed_in": "infrared", "gruneisen_parameter": null, "slope_cm-1_per_GPa": null, "kinetic_energy_and_motion": "Bi 36%, Ge 32%, S 31%"}, {"frequency_cm-1": 63, "symmetry": "Eg", "allowed_in": "Raman", "gruneisen_parameter": null, "slope_cm-1_per_GPa": null, "kinetic_energy_and_motion": "Ge 90%"}, {"frequency_cm-1": 102, "symmetry": "A2u", "allowed_in": "infrared", "gruneisen_parameter": null, "slope_cm-1_per_GPa": null, "kinetic_energy_and_motion": "Ge 50%, Bi 27%, S 24%"}, {"frequency_cm-1": 147, "symmetry": "Eg", "allowed_in": "Raman", "gruneisen_parameter": null, "slope_cm-1_per_GPa": null, "kinetic_energy_and_motion": "S 94%; stretches Bi–S"}, {"frequency_cm-1": 160, "symmetry": "A1g", "allowed_in": "Raman", "gruneisen_parameter": null, "slope_cm-1_per_GPa": null, "kinetic_energy_and_motion": "Ge 80%"}, {"frequency_cm-1": 188, "symmetry": "Eu", "allowed_in": "infrared", "gruneisen_parameter": null, "slope_cm-1_per_GPa": null, "kinetic_energy_and_motion": "S 95%; stretches Bi–S"}, {"frequency_cm-1": 196, "symmetry": "A2u", "allowed_in": "infrared", "gruneisen_parameter": null, "slope_cm-1_per_GPa": null, "kinetic_energy_and_motion": "S 71%, Ge 26%; stretches Bi–S"}, {"frequency_cm-1": 218, "symmetry": "Eg", "allowed_in": "Raman", "gruneisen_parameter": null, "slope_cm-1_per_GPa": null, "kinetic_energy_and_motion": "S 97%; stretches Bi–S"}, {"frequency_cm-1": 219, "symmetry": "Eu", "allowed_in": "infrared", "gruneisen_parameter": null, "slope_cm-1_per_GPa": null, "kinetic_energy_and_motion": "S 99%; stretches Bi–S"}, {"frequency_cm-1": 249, "symmetry": "A2u", "allowed_in": "infrared", "gruneisen_parameter": null, "slope_cm-1_per_GPa": null, "kinetic_energy_and_motion": "S 98%"}, {"frequency_cm-1": 261, "symmetry": "A1g", "allowed_in": "Raman", "gruneisen_parameter": null, "slope_cm-1_per_GPa": null, "kinetic_energy_and_motion": "S 84%, Ge 16%; stretches Bi–S"}, {"frequency_cm-1": 273, "symmetry": "A2u", "allowed_in": "infrared", "gruneisen_parameter": null, "slope_cm-1_per_GPa": null, "kinetic_energy_and_motion": "S 85%; stretches Bi–S"}, {"frequency_cm-1": 281, "symmetry": "A1g", "allowed_in": "Raman", "gruneisen_parameter": null, "slope_cm-1_per_GPa": null, "kinetic_energy_and_motion": "S 86%; stretches Bi–S"}], "bulk_modulus_GPa": 39, "percent_change_of_axes_for_1_percent_of_volume": {"a": 0.18, "c": 0.64}}, "structure": {"cell": {"a": 3.925, "c": 15.657}, "sites": [["Bi", "2c", 0, 0, 0.3154], ["Ge", "2d", "1/3", "2/3", 0.0971], ["S", "1a", 0, 0, 0], ["S", "2d", "1/3", "2/3", 0.4099], ["S", "2d", "1/3", "2/3", 0.8074]], "relaxed_in": "r²SCAN+rVV10", "starting_structure": "a calculated one, made by putting other elements into a structure from the Materials Project or the Crystallography Open Database and relaxing it with the learned potential PET-OMat"}, "ground_state": {"method": "r²SCAN+rVV10", "program": "dft", "energy_above_hull_meV_per_atom": 85, "magnetic_order": "none"}, "notes_on_the_results": {"notes": ["An imaginary frequency means that in r²SCAN+rVV10 the crystal would distort along that vibration. Moving the atoms along the vibration at 97i cm⁻¹ would lower the space group to Cm or C2, or further, depending on how its components are combined.", "No shift counts as a value, since the structure is unstable as calculated.", "Its harmonic spectrum, by frozen waves, has a mode of 99i cm⁻¹ at L, so the crystal may distort at 0 K, and all of this is for the undistorted structure."]}, "run_times": {"this_property": ["r²SCAN+rVV10 relaxation in a fixed cell, 5 runs (9 atoms, 225 k-points): from 5 s (2 steps) to 11 s (4 steps) on 16 vCPUs (AMD EPYC), summing to 41 s.", "r²SCAN+rVV10 finite-difference Γ-point phonons with their ground state, 3 runs (9 atoms, 225 k-points): 39 to 56 s each on 16 vCPUs (AMD EPYC), summing to 2.3 min.", "Together these used 47 vCPU-minutes."]}}